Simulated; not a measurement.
{"film": "amorphous SiO₂ of ordinary density, built by bond switching", "gas": "He", "method": "Plane-wave PAW DFT in VASP 6.6.1, at Γ, in fixed periodic cells with one neutral molecule or atom of the gas. The learned potential PET-MAD-S 1.6, with D3, proposed the sites and paths, and chose the optimiser's steps. Any structure here was then relaxed on r²SCAN+rVV10's own forces, with a cutoff of 400 eV and VASP's standard PAW datasets for most non-metals. Those settings also gave the vibrations, and leave multiple bonds such as N₂'s about 1% too long. Energies are single points at those structures, with more accurate datasets and a cutoff of 600 eV, in r²SCAN+rVV10, rev-vdW-DF2, PBE0-D3(BJ) and r²SCAN. The last lacks long-range dispersion, and any of them may prefer another site or path than the first's. Spin is assumed to be absent. Energies have no zero-point or thermal term, unless they say so.", "cells": "The film is modelled by 5 periodic cells, with no surface, which were chosen from 12 for a low energy and a wide gap. Each was built from chosen groups, with no dangling bond, by Wooten, Winer and Weaire's bond switching on our own rough springs, at a chosen 2.2 g/cm³, so its chemistry is assumed, and a deposited film has more defects. The learned potential PET-MAD-S 1.6 then relaxed each, with or without a brief anneal, and kept whichever of 50 or more local disturbances lowered it, and r²SCAN+rVV10 relaxed it to zero stress. This case tried 5 of them, with their atoms relaxed again in VASP.", "check_against_measurements": "This case is in the bond-switched set, which just missed. r²SCAN+rVV10's medians, with zero-point energy, were compared with measurements by marks that were set beforehand. Plain, melt-quenched amorphous SiO₂ passes, against silica glass. For He, Ne, H₂, O₂, Ar and N₂ the barriers to diffusion are off by 0.11 eV (14%) on average, and the permeabilities, at 200 to 1,000 °C, by a factor of 5. With Kr too, the permeabilities' activation energies are off by 0.16 eV (19%). Ar's barriers are too high, and O₂'s and N₂'s too low. SiO₂ of ordinary density that was built by bond switching is too open: its permeabilities are about 30 times too high, and their activation energies just miss their mark of 25%. A looser set of four barriers to diffusion, whose real films may differ from these cells, is off by 44%, and misses its mark of 35%. He's in amorphous ZrSiO₄ is within 1%, and water's is too low by under 10% in SiO₂ and by about a quarter in porous SiCOH, but H₂'s in hydrogenated carbon is six times too high. Against membranes that probably have pores or defects, with no mark, the activation energies of He and H₂ in SiC:H are six to eight times too high, and in the most methylated SiCOH, He's is about 20% too high and CO₂'s a third of the measured one. So a deposited film may pass a gas far more easily than these cells do.", "known_errors": "These are of the barrier to permeation in r²SCAN+rVV10, with percentages of the values' mean size. A case's cells scatter by 0.42 eV (37%) on average, as a standard deviation, so a median of five is itself rough. In cells of 22 films, nearly all of light elements, eight k-points or single points in a second code (our DFT code) each moved it by under 0.01 eV (under 1%) on average. Relaxing at the final settings moved it by 0.02 eV (1%), mostly through one cell that fell by a fifth. In the learned potential, eight copies of the cell with one molecule lowered it by 0.04 eV (3%) on average, and by up to 0.12 eV, in the 20 that converged. A harder search from another seed gave the same value, to 0.03 eV, in 24 of 28 cells, a lower one in two, a higher one in one, and no path in one. ", "film_alone": {"atoms_in_a_cell": {"Si": 36, "O": 72}, "density_g_per_cm3": 2.24, "median_gap_at_Γ_eV": {"r²SCAN+rVV10": 6.28, "rev-vdW-DF2": 5.5, "PBE0-D3(BJ)": 8.31, "r²SCAN": 6.41}}, "definitions": "A cell's path is the lowest that was found on which the gas can go on without end, in any one direction, through the periodic film. A window is a narrow place between two voids, and a top is a maximum of the energy along a path. The barrier to permeation is the highest top's energy minus the free gas's, and is negative where the whole path lies below that. The barrier to diffusion is that top's energy minus the cell's lowest site's, for a gas that has come to equilibrium among the sites. The gas has to stay whole, with no new covalent bond, though it may bind to a metal's ion, and H₂O, NH₃, HF and H₂ to any cation. Nothing here includes pinholes, cracks, grain boundaries, pores wider than a cell or transport after a reaction, any of which can carry far more in a real film. The potential searched the windows, dropping any hop in which the gas reacts, and it alone shows that a path joins up. DFT converged those of its tops that could be the highest, and their rivals, and then relaxed to both sides of the highest. A ring is a loop of the film's bonds at that top. The gas is followed in straight lines from the top to the minima on both sides, and may cross the smallest ring well before or after the top, which counts only if that ring is still whole. A larger ring is also named if one was found around the gas at the top. A top's lowest vibration is taken for the one along the path, and is left out. The gas's vibrations are harmonic, with the film held. One whose force constant is negative or under 0.05 eV/Å² is listed as soft, and is raised to that wherever it's used. The film's strain energy is that of its atoms as they stand, with the gas taken away, minus the relaxed film's. Two of the film's atoms count as bonded up to 0.33 Å beyond their covalent radii's sum, but not a metal to a metal, Si or Ge, nor two cations that only share an edge. A bond is listed as broken or made only if their distance also changes by more than 0.5 Å.", "cells_with_a_value": 5, "median_barrier_to_permeation_eV": {"r²SCAN+rVV10": 0.09, "rev-vdW-DF2": 0.12, "PBE0-D3(BJ)": 0.1, "r²SCAN": 0.14}, "methods_with_dispersion_agree_on_that": {"on_the_sign": true, "spread_eV": 0.03, "as_a_percent_of_r²SCAN+rVV10's": 33}, "median_barrier_to_diffusion_eV": {"r²SCAN+rVV10": 0.13, "rev-vdW-DF2": 0.17, "PBE0-D3(BJ)": 0.14, "r²SCAN": 0.14}, "r²SCAN+rVV10's_medians_with_the_gas's_zero-point_energy_eV": {"permeation": 0.13, "diffusion": 0.15}, "rough_permeability": {"about": "By transition-state theory at each cell's highest top alone: (kT/h) × (q_top/q_gas) × exp(−E/kT) × L²/(3V) ÷ RT. E is the barrier to permeation with no zero-point energy, L the path's repeat and V the cell's volume. q_top is the partition function of the gas's vibrations there, less the lowest, and q_gas the free ideal gas's in a unit volume, both from the bottoms of their wells. Every method takes r²SCAN+rVV10's vibrations. For a dilute gas, the flux through a film is this times the difference in pressure, divided by the thickness. It leaves out other paths and tops, tunnelling, the film's own motion and any change in the film on heating. It's therefore uncertain by a power of ten at best, and by many where the barrier is high, the film is cold or the cells differ.", "median_log10_of_mol_per_m_s_Pa": {"25 °C": {"r²SCAN+rVV10": -14.9, "rev-vdW-DF2": -15.4, "PBE0-D3(BJ)": -15.1, "r²SCAN": -15.7}, "200 °C": {"r²SCAN+rVV10": -14.2, "rev-vdW-DF2": -14.5, "PBE0-D3(BJ)": -14.3, "r²SCAN": -14.7}, "400 °C": {"r²SCAN+rVV10": -13.8, "rev-vdW-DF2": -14.1, "PBE0-D3(BJ)": -13.9, "r²SCAN": -14.2}, "900 °C": {"r²SCAN+rVV10": -13.4, "rev-vdW-DF2": -13.6, "PBE0-D3(BJ)": -13.5, "r²SCAN": -13.6}}, "r²SCAN+rVV10's_in_each_cell": {"25 °C": [-13.4, -16.6, -14.9, -14.7, -17.8], "200 °C": [-13.1, -15.2, -14.2, -14.1, -16.0], "400 °C": [-12.9, -14.5, -13.8, -13.7, -15.1], "900 °C": [-12.7, -13.8, -13.4, -13.3, -14.1]}}, "by_cell": {"cell 1": {"search": "The potential tried 73 windows and relaxed 27 hops among 31 sites, in 4,288 force calls. The path repeats after 12.2 Å. DFT was run at 3 of its 4 tops, and at 3 of rival paths.", "highest_top": {"energy_above_the_free_gas_eV": {"r²SCAN+rVV10": 0.03, "rev-vdW-DF2": 0.05, "PBE0-D3(BJ)": 0.02, "r²SCAN": 0.07}, "r²SCAN+rVV10": {"it_is": "a converged saddle", "zero-point_energy_above_the_free_gas's_eV": 0.02, "gas's_wavenumbers_per_cm": [100, 290], "nearest_contacts_Å": "He···O 2.57, He···O 2.57, He···O 2.84, He···O 2.98, He···O 3.09, He···Si 3.09", "gas's_Bader_charge": -0.01, "from_its_centre_to_the_untouched_film's_nearest_atom_Å": 2.53, "film's_largest_move_Å": "O 0.04", "film's_strain_energy_eV": 0.01, "film's_bonds_changed": "none", "film's_atoms_within_4_Å_of_that_centre": "O -2.16 1.28 -0.55; O 2.10 -1.49 -0.11; O 0.35 1.71 2.25; O -0.07 -2.98 0.07; O 2.00 -0.35 2.32; Si 2.88 -0.57 0.97; O 3.08 0.91 0.35; Si -2.86 1.48 0.92; Si 1.51 -2.99 -0.27; O -2.84 0.22 1.97; Si -1.84 2.40 -1.70; Si 1.45 0.93 3.15; O -1.05 1.81 -3.00; O -2.08 2.67 1.70; O -0.90 3.54 -1.07; Si -0.60 3.02 2.24; Si -1.47 -3.64 -0.40"}}, "barrier_to_diffusion_eV": {"r²SCAN+rVV10": 0.08, "rev-vdW-DF2": 0.1, "PBE0-D3(BJ)": 0.07, "r²SCAN": 0.08}, "the_step_across_that_top_in_r²SCAN+rVV10": {"gas's_move_Å": 2.4, "film's_largest_move_Å": 0.0, "smallest_ring_found_that_the_gas_passes_through": "Si₁₁O₁₁", "top_above_the_minima_on_its_two_sides,_at_the_relaxations'_settings_eV": [0.02, 0.05]}}, "cell 2": {"search": "The potential tried 71 windows and relaxed 10 hops among 24 sites, in 4,191 force calls. The path repeats after 11.5 Å. DFT was run at 2 of its 3 tops, and at 0 of rival paths.", "highest_top": {"energy_above_the_free_gas_eV": {"r²SCAN+rVV10": 0.2, "rev-vdW-DF2": 0.22, "PBE0-D3(BJ)": 0.2, "r²SCAN": 0.25}, "r²SCAN+rVV10": {"it_is": "a converged saddle", "zero-point_energy_above_the_free_gas's_eV": 0.04, "gas's_wavenumbers_per_cm": [140, 430], "nearest_contacts_Å": "He···O 2.34, He···O 2.39, He···O 2.61, He···O 2.72, He···Si 2.90, He···Si 3.04", "gas's_Bader_charge": -0.02, "from_its_centre_to_the_untouched_film's_nearest_atom_Å": 2.12, "film's_largest_move_Å": "O 0.22", "film's_strain_energy_eV": 0.06, "film's_bonds_changed": "none", "film's_atoms_within_4_Å_of_that_centre": "O 0.73 -0.51 -2.17; O -0.12 0.32 2.37; O -0.95 2.33 0.68; O -1.53 -2.25 0.01; Si -1.04 1.66 2.14; Si -0.56 0.00 -2.99; O -1.78 -0.86 -2.34; O 2.80 -1.21 -0.71; Si -0.55 -1.17 2.88; O 0.12 -2.41 2.07; O -0.75 1.58 -2.74; Si 2.02 -1.46 -2.10; Si -1.90 -2.28 -1.56; Si -0.71 -3.30 0.98; O -2.11 -1.38 2.52; O -2.59 1.21 2.34"}}, "barrier_to_diffusion_eV": {"r²SCAN+rVV10": 0.24, "rev-vdW-DF2": 0.27, "PBE0-D3(BJ)": 0.25, "r²SCAN": 0.25}, "the_step_across_that_top_in_r²SCAN+rVV10": {"gas's_move_Å": 6.0, "film's_largest_move_Å": 0.0, "smallest_ring_found_that_the_gas_passes_through": "Si₇O₇", "larger_ring_found_around_the_gas_at_the_top": "Si₈O₈", "top_above_the_minima_on_its_two_sides,_at_the_relaxations'_settings_eV": [0.23, 0.24]}}, "cell 3": {"search": "The potential tried 73 windows and relaxed 30 hops among 25 sites, in 4,250 force calls. The path repeats after 11.6 Å. DFT was run at 6 of its 7 tops, and at 0 of rival paths.", "highest_top": {"energy_above_the_free_gas_eV": {"r²SCAN+rVV10": 0.09, "rev-vdW-DF2": 0.12, "PBE0-D3(BJ)": 0.1, "r²SCAN": 0.14}, "r²SCAN+rVV10": {"it_is": "a converged saddle", "zero-point_energy_above_the_free_gas's_eV": 0.04, "gas's_wavenumbers_per_cm": [250, 330], "nearest_contacts_Å": "He···O 2.46, He···O 2.56, He···O 2.58, He···O 2.62, He···Si 2.88, He···O 2.90", "gas's_Bader_charge": -0.02, "from_its_centre_to_the_untouched_film's_nearest_atom_Å": 2.42, "film's_largest_move_Å": "O 0.05", "film's_strain_energy_eV": 0.01, "film's_bonds_changed": "none", "film's_atoms_within_4_Å_of_that_centre": "O -0.69 1.02 -2.13; O 1.72 0.98 1.62; O 0.99 -1.91 1.42; O -1.62 -1.87 0.87; Si -2.23 0.90 -1.59; O 2.36 1.41 -0.92; Si 2.83 0.72 0.45; O -2.33 1.81 -0.24; O -2.62 -0.60 -1.28; Si -0.48 -2.31 1.92; Si -2.38 -2.02 -0.55; O 3.06 -0.87 0.30; O -0.25 3.36 0.07; Si 2.56 -2.12 1.23; O -1.45 -2.95 -1.51; O -0.76 -1.53 3.31; Si -1.79 3.34 -0.36; Si 0.00 1.81 -3.37; O -0.07 -1.75 -3.43; Si 1.79 2.19 2.70"}}, "barrier_to_diffusion_eV": {"r²SCAN+rVV10": 0.12, "rev-vdW-DF2": 0.17, "PBE0-D3(BJ)": 0.14, "r²SCAN": 0.14}, "the_step_across_that_top_in_r²SCAN+rVV10": {"gas's_move_Å": 3.8, "film's_largest_move_Å": 0.1, "smallest_ring_found_that_the_gas_passes_through": "Si₇O₇", "top_above_the_minima_on_its_two_sides,_at_the_relaxations'_settings_eV": [0.06, 0.07]}}, "cell 4": {"search": "The potential tried 71 windows and relaxed 11 hops among 29 sites, in 3,130 force calls. The path repeats after 12.3 Å. DFT was run at 1 of its 4 tops, and at 0 of rival paths.", "highest_top": {"energy_above_the_free_gas_eV": {"r²SCAN+rVV10": 0.08, "rev-vdW-DF2": 0.11, "PBE0-D3(BJ)": 0.08, "r²SCAN": 0.12}, "r²SCAN+rVV10": {"it_is": "a converged saddle", "zero-point_energy_above_the_free_gas's_eV": 0.04, "gas's_wavenumbers_per_cm": [250, 330], "nearest_contacts_Å": "He···O 2.47, He···O 2.55, He···O 2.65, He···O 2.65, He···O 2.66, He···Si 3.09", "gas's_Bader_charge": -0.01, "from_its_centre_to_the_untouched_film's_nearest_atom_Å": 2.44, "film's_largest_move_Å": "O 0.08", "film's_strain_energy_eV": 0.01, "film's_bonds_changed": "none", "film's_atoms_within_4_Å_of_that_centre": "O 0.63 0.39 -2.36; O -0.25 0.40 2.51; O -1.12 -2.17 -1.01; O -1.14 -1.83 1.54; O 1.07 2.22 1.00; Si 0.71 1.68 2.50; Si -0.61 -1.13 2.87; Si -1.76 -2.73 0.37; O 1.52 -2.72 -1.15; Si 0.09 -2.78 -1.91; Si 2.14 0.95 -2.43; O 2.35 2.09 -1.32; Si 2.51 2.32 0.25; Si -0.13 -0.44 -3.53; O -1.71 -0.26 -3.33; O 3.21 -0.23 -2.11; O 3.53 1.27 1.02; O 0.20 -2.01 -3.33"}}, "barrier_to_diffusion_eV": {"r²SCAN+rVV10": 0.13, "rev-vdW-DF2": 0.17, "PBE0-D3(BJ)": 0.14, "r²SCAN": 0.13}, "the_step_across_that_top_in_r²SCAN+rVV10": {"gas's_move_Å": 4.1, "film's_largest_move_Å": 0.1, "smallest_ring_found_that_the_gas_passes_through": "Si₇O₇", "top_above_the_minima_on_its_two_sides,_at_the_relaxations'_settings_eV": [0.1, 0.11]}}, "cell 5": {"search": "The potential tried 71 windows and relaxed 17 hops among 23 sites, in 5,561 force calls. The path repeats after 11.9 Å. DFT was run at 2 of its 4 tops, and at 0 of rival paths.", "highest_top": {"energy_above_the_free_gas_eV": {"r²SCAN+rVV10": 0.26, "rev-vdW-DF2": 0.31, "PBE0-D3(BJ)": 0.25, "r²SCAN": 0.3}, "r²SCAN+rVV10": {"it_is": "a converged saddle", "zero-point_energy_above_the_free_gas's_eV": 0.04, "gas's_wavenumbers_per_cm": [170, 470], "nearest_contacts_Å": "He···O 2.32, He···O 2.32, He···O 2.48, He···O 2.61, He···Si 2.86, He···Si 2.89", "gas's_Bader_charge": -0.02, "from_its_centre_to_the_untouched_film's_nearest_atom_Å": 2.1, "film's_largest_move_Å": "O 0.22", "film's_strain_energy_eV": 0.07, "film's_bonds_changed": "none", "film's_atoms_within_4_Å_of_that_centre": "O -1.79 0.70 1.30; O 1.50 -1.44 -1.03; O 0.85 0.94 -2.13; O 0.51 0.64 2.48; Si 1.87 -0.31 -2.15; Si -2.71 1.00 0.02; Si -1.06 0.99 2.68; O -2.06 2.11 -0.95; O -3.03 -0.37 -0.77; Si 2.52 -2.49 -0.33; O 2.03 -2.88 1.15; Si 1.50 -0.25 3.38; O 3.35 0.28 -1.74; Si 0.63 2.15 -3.19; O 2.91 -0.51 2.66"}}, "barrier_to_diffusion_eV": {"r²SCAN+rVV10": 0.31, "rev-vdW-DF2": 0.36, "PBE0-D3(BJ)": 0.31, "r²SCAN": 0.31}, "the_step_across_that_top_in_r²SCAN+rVV10": {"gas's_move_Å": 5.8, "film's_largest_move_Å": 0.0, "smallest_ring_found_that_the_gas_passes_through": "Si₈O₈", "larger_ring_found_around_the_gas_at_the_top": "Si₉O₉", "top_above_the_minima_on_its_two_sides,_at_the_relaxations'_settings_eV": [0.31, 0.31]}}}, "run_times": ["r²SCAN+rVV10 relaxation and vibrations of the free gas, in VASP (1 atoms): 45 s on 16 vCPUs (AMD EPYC).", "single points in r²SCAN+rVV10, then rev-vdW-DF2, then r²SCAN, then PBE0-D3(BJ), in VASP, 16 runs (1 to 109 atoms): 185 to 1,744 s each on 16 vCPUs (AMD EPYC, Intel Xeon).", "r²SCAN+rVV10 relaxation of the film alone, in VASP, 5 runs (108 atoms): 242 to 429 s each on 16 vCPUs (AMD EPYC, Intel Xeon).", "the search for sites and paths with the learned potential PET-MAD-S 1.6, 5 runs (109 atoms): 566 to 1,376 s each on 16 vCPUs (AMD EPYC, Intel Xeon).", "r²SCAN+rVV10 relaxation of the gas at a site, in VASP, 20 runs (109 atoms): 150 to 433 s each on 16 vCPUs (AMD EPYC, Intel Xeon).", "r²SCAN+rVV10 search for the saddle at a top, in VASP, 17 runs (109 atoms): 286 to 619 s each on 16 vCPUs (AMD EPYC, Intel Xeon).", "r²SCAN+rVV10 relaxations from both sides of the highest top, in VASP, 5 runs (109 atoms): 620 to 1,029 s each on 16 vCPUs (AMD EPYC, Intel Xeon).", "single points in r²SCAN+rVV10, in VASP, 10 runs (108 atoms): 208 to 367 s each on 16 vCPUs (AMD EPYC).", "r²SCAN+rVV10 vibrations of the gas in the held film, in VASP, 10 runs (109 atoms): 278 to 471 s each on 16 vCPUs (AMD EPYC, Intel Xeon)."]}